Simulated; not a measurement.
{"step": "Al(CH3)3I* + MoO2I* → Al(CH3)2I* + MoO2(CH3)I*", "face": "Mo(321)", "about": "Part of a network of reactions for the thermal atomic layer deposition of Mo on itself. The slab was cut from the crystal at rev-vdW-DF2's lattice (a = 3.149 Å), and is 8.2 Å thick, with its lowest 45% of atoms held. It has narrow (110) terraces, between close-packed steps. In rev-vdW-DF2's tests of this slab with Cl, CO and an adatom, a finer k-mesh than the energies' moved an energy of adsorption by up to 0.02 eV (0.9%), a wider cell (where the site was the same) by 0.010 eV (0.5%), and more held layers by 0.007 eV (0.4%), where the percentages are of those energies' mean size.", "method": "Plane-wave PAW DFT in our DFT code. rev-vdW-DF2 made the structures and vibrations, from starts that learned potentials proposed, and r²SCAN+rVV10, optB88-vdW and RPBE are single points on those structures. optB88-vdW is close kin to rev-vdW-DF2, so their agreement shows little, and RPBE has no dispersion, so it binds large fragments too weakly. A star marks what is adsorbed. Each fragment is alone in its cell on a clean face, where a film that grows is crowded and rough. Energies are electronic, with no zero-point energy unless they say so. The slab is Mo66, with its lowest 30 atoms held, in a cell of 1.11 nm² by 27.5 Å, with a dipole correction. Its k-mesh is 2×2 shifted for structures and 3×3 for energies, which are extrapolated from a Gaussian smearing of 0.2 eV. Each energy had a search for lower electronic states. rev-vdW-DF2's also tested for a magnet, and the other methods have spin only where it found one. Wavenumbers are with the slab held still, so by the reduced mass the stretch of a bond to one of its atoms is too low, by up to about half where that atom is much the lighter. Reactants and products are each at their lowest found, and apart, from runs that aren't among those timed here. Atoms count as bonded within 1.22 times the sum of their covalent radii plus 0.1 Å, and hollows of different stacking aren't told apart.", "search": "The learned potential PET-MAD began 36 scans and 80 guesses with the bonds half made, and refined the lowest. Another learned potential climbed from 32 copies of the lowest tops. DFT tried 2 of the lowest paths, and a lower one may exist. Moves between sites and conformers are taken to be faster than the step. One calculator jumped between all these structures, which is the likely cause of any warning on its trajectory's energy.", "known_errors": ["Against 15 barriers of small molecules on Ru, Rh, Ir and NiAl, derived from measurements (three are those of functionals that match molecular beams, one of them RPBE), the mean absolute error was 0.41 eV (46% of the mean size) in rev-vdW-DF2, 0.50 (55%) in r²SCAN+rVV10, 0.35 (39%) in optB88-vdW and 0.16 (18%) in RPBE. On average rev-vdW-DF2 put the 7 from the gas 0.56 eV (77%) too low, the 5 splittings on the surface 0.29 eV (31%) too low and the 3 recombinations 0.28 eV (22%) too high. In rev-vdW-DF2, 29 differences between them of over 0.2 eV (0.87 on average) were 58% off, and 86% had the right sign. So rev-vdW-DF2 missed our pass mark (0.2 eV and 25%, with differences under 50% off and 85% right in sign). RPBE met it. Trends between faces are barely tested. No measured case had a halogen, a precursor or a large ligand, or was on Mo or a silicide.", "In all 26 whole reactions that were checked against tabulated enthalpies (of metal halides, carbonyls and RuO₄), all four methods put the way from the gaseous precursor to the film too far uphill, by a mean 1.6 to 1.9 eV a molecule (47% to 57% of the mean size). Their spread doesn't show this error, and how it's shared among the steps is unknown.", "A random 162 steps were searched again on PET-MAD alone, about three times as hard and from another seed. In rev-vdW-DF2 its top was over 0.1 eV lower (about 14% of a typical barrier) in 24, and that much higher in 11. Only 10 of the lower ones were converged saddles that lead to the products, and those were at most 0.5 eV lower.", "As a test of the program alone, VASP made r²SCAN+rVV10 single points on the same structures for 1099 steps of smaller fragments without spin. Its barriers differed from our DFT code's by a mean 0.004 eV (0.6% of their mean size), and by at most 0.03."], "outcome": "On the lowest proposed path DFT couldn't converge this step's saddle, so the barrier is only an estimate, which may be too high or too low. The top is no stationary point: DFT relaxed it with its reacting coordinates held where PET-MAD's path was highest, and with springs on any other bond within the adsorbate that was about to part. ", "reaction_energy_eV": {"rev-vdW-DF2": -1.34, "r²SCAN+rVV10": -1.42, "optB88-vdW": -1.16, "RPBE": -0.94, "range": "0.48 eV, 40% of their mean size (0.26 eV without RPBE)", "signs": "agree"}, "in_rev-vdW-DF2": {"apart": {"Al(CH3)3I*": "C to 1 Mo; I to 2 Mo", "MoO2I*": "Mo to 5 Mo; I to 3 Mo; O to 2 Mo; O to 3 Mo", "Al(CH3)2I*": "Al to 5 Mo; C to 1 Mo; I to 2 Mo", "MoO2(CH3)I*": "Mo to 6 Mo; C to 1 Mo; H to 1 Mo; I to 2 Mo; O to 2 Mo; O to 3 Mo"}, "at_the_top": {"bonds_to_the_slab_Å": {"Al1–Mo(s)": [2.56, 3.19], "C6–Mo(s)": [2.28, 2.67], "I14–Mo(s)": [2.91, 2.98, 3.0], "Mo15–Mo(s)": [2.7, 2.77, 2.87, 2.88, 3.1], "I16–Mo(s)": [2.76, 3.06], "O17–Mo(s)": [1.91], "O18–Mo(s)": [2.04, 2.06, 2.17]}, "own_bonds_Å": {"Al1–C2": 1.97, "Al1–C6": 2.42, "Al1–C10": 2.47, "Al1–H11": 1.97, "Al1–I14": 3.13, "C10–Mo15": 2.32, "Mo15–I16": 3.04, "Mo15–O17": 1.94, "Mo15–O18": 2.05}, "bader_charge_e": -2.11, "bader_charges_e": {"Al1": 1.66, "C2": -0.71, "C6": -0.54, "C10": -0.48, "I14": -0.46, "Mo15": 1.04, "I16": -0.4, "O17": -1.01, "O18": -1.13}, "work_function_eV": {"clean": 4.45, "with_it": 4.15}, "d_band_centre_of_the_bonded_atoms_when_clean_eV": -0.19, "largest_move_of_a_slab_atom_Å": 0.41}}, "notes": ["Past the top further bonds part, to give MoO2(CH3)I* + Al(CH3)* + CH3* + I*, so the path doesn't end at the equation's products, and any backward rate follows only from detailed balance."], "run_times": ["a search for a fragment's poses with the learned potential PET-MAD (80 atoms): 719 s on 16 vCPUs (Intel Xeon).", "a search for a step's saddles with the learned potential PET-MAD (84 atoms): 2,355 s on 16 vCPUs (Intel Xeon).", "rev-vdW-DF2 search for a saddle and its ends in our DFT code, with the learned potential PET-MAD choosing the steps (84 atoms): 8,040 s on 16 vCPUs (AMD EPYC).", "rev-vdW-DF2 relaxation of a slab in our DFT code (66 atoms): 29 s on 16 vCPUs (AMD EPYC).", "rev-vdW-DF2 single point on a slab in our DFT code, with a search for lower electronic states, 3 runs (66 to 84 atoms): 27 to 1,054 s each on 16 vCPUs (AMD EPYC, Intel Xeon).", "r²SCAN+rVV10 single point on a slab in our DFT code, with a search for lower electronic states, 2 runs (66 to 84 atoms): 185 to 420 s each on 16 vCPUs (AMD EPYC, Intel Xeon).", "optB88-vdW single point on a slab in our DFT code, with a search for lower electronic states, 2 runs (66 to 84 atoms): 40 to 146 s each on 16 vCPUs (AMD EPYC, Intel Xeon).", "RPBE single point on a slab in our DFT code, with a search for lower electronic states, 2 runs (66 to 84 atoms): 35 to 65 s each on 16 vCPUs (AMD EPYC).", "searches for saddles and their ends with a learned potential, and not DFT (84 atoms): 16 s on one shared H100.", "rev-vdW-DF2 force constants of an adsorbate by finite differences in our DFT code, 3 runs (84 atoms): 704 to 1,407 s each on 16 vCPUs (AMD EPYC, Intel Xeon)."]}